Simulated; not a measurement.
{"fragment": "SiHCH2CHCH2", "formula": "SiC3H6", "face": "δ-Ni₂Si(100)", "about": "Part of a network of reactions for the thermal atomic layer deposition of Ni2Si on itself. The slab was cut from the crystal at rev-vdW-DF2's lattice (a = 5.016, b = 3.715, c = 7.040 Å), and is 6.9 Å thick, with its lowest 44% of atoms held and Ni outermost. In rev-vdW-DF2 it had the lowest surface energy, by only 1 to 3%, of 57 endings of 9 low-index faces that aren't polar, each in its smallest cell, at chemical potentials midway between those of the film's equilibria with its two neighbouring solids. In rev-vdW-DF2's tests of this slab with Cl, CO and an adatom, a finer k-mesh than the energies' moved an energy of adsorption by up to 0.007 eV (0.5%), a wider cell (where the site was the same) by 0.009 eV (0.7%), and more held layers by 0.07 eV (5.0%), where the percentages are of those energies' mean size. The film is taken to be this form of the crystal, though it may grow in another, or be amorphous.", "method": "Plane-wave PAW DFT. rev-vdW-DF2 made the structures and vibrations, from starts that learned potentials proposed, and r²SCAN+rVV10, optB88-vdW and RPBE are single points on those structures. optB88-vdW is close kin to rev-vdW-DF2, so their agreement shows little, and RPBE has no dispersion, so it binds large fragments too weakly. A star marks what is adsorbed. Each fragment is alone in its cell on a clean face, where a film that grows is crowded and rough. Energies are electronic, with no zero-point energy unless they say so. The slab is Ni48Si24, with its lowest 32 atoms held, in a cell of 1.05 nm² by 22.5 Å, with a dipole correction. Its k-mesh is 2×2 shifted for structures and 3×3 for energies, which are extrapolated from a Gaussian smearing of 0.2 eV. Each energy had a search for lower electronic states. rev-vdW-DF2's also tested for a magnet, and the other methods have spin only where it found one. Free molecules and solids were relaxed in rev-vdW-DF2 too, in cells and meshes of their own, and each method has one cutoff for them and the slab. Atoms count as bonded within 1.22 times the sum of their covalent radii plus 0.1 Å, and hollows of different stacking aren't told apart. Wavenumbers are with the slab held still, so by the reduced mass the stretch of a bond to one of its atoms is too low, by up to about half where that atom is much the lighter.", "search": "The learned potential PET-MAD relaxed 112 starts, which were made by docking it at random sites. It then tried 64 changes to the lowest. Another learned potential relaxed 144 more starts. DFT relaxed 5 of the proposed structures.", "known_errors": ["Against 9 binding energies of H, O and small molecules on Ru, Rh and Ir, derived from measurements, the mean absolute error was 0.33 eV (29% of the mean size) in rev-vdW-DF2, 0.49 (43%) in r²SCAN+rVV10, 0.33 (29%) in optB88-vdW and 0.29 (25%) in RPBE. In rev-vdW-DF2, all of them were too strong. RPBE's error is mostly that of NH₃ and two alkanes, which it binds too weakly or not at all. In rev-vdW-DF2, 7 differences between them of over 0.2 eV (0.61 on average) were 25% off, and 100% had the right sign. So rev-vdW-DF2 missed our pass mark (0.2 eV and 25%, with differences under 50% off and 85% right in sign). Trends between faces are barely tested. No measured case had a halogen, a precursor or a large ligand, or was on Mo or a compound.", "A random 75 early fragments were searched again, about three times as hard and from another seed. In rev-vdW-DF2 that found a state over 0.1 eV lower (3% of a mean formation energy) in 6 of them, by at most 0.8 eV. The larger ones among them had had about 50 to 65 starts on PET-MAD, where later ones have 112."], "first_starts_that_became_something_else_on_PET-MAD": {"CH2CHCH2* + SiH*": 8, "cyclo[CH(CH2)CH2SiH]*": 7, "SiCH2CHCH2* + H*": 3, "[CH2]1[CH]2[CH2][SiH]12*": 1}, "formation_energy_eV": {"reaction": "3 CH4(g) + SiH4(g) → SiHCH2CHCH2* + 5 H2(g)", "rev-vdW-DF2": 0.96, "r²SCAN+rVV10": 1.1, "optB88-vdW": 1.12, "RPBE": 2.3, "range": "1.34 eV, 98% of their mean size (0.16 eV without RPBE)", "signs": "agree"}, "in_rev-vdW-DF2": {"bonded": "C to 1 Ni (×2); Si to 3 Ni and 3 Si; H to 1 Ni", "bonds_to_the_slab_Å": {"C1–Ni(s)": [2.04], "C4–Ni(s)": [2.15], "Si9–Ni(s)": [2.23, 2.31, 2.39], "Si9–Si(s)": [2.82, 2.89, 2.89], "H10–Ni(s)": [1.65]}, "own_bonds_Å": {"C1–C4": 1.42, "C4–C6": 1.51, "C6–Si9": 1.93, "Si9–H10": 1.66}, "bader_charge_e": 0.13, "bader_charges_e": {"C1": -0.14, "C4": -0.11, "C6": -0.63, "Si9": 1.36}, "work_function_eV": {"clean": 4.95, "with_it": 4.45}, "d_band_centre_of_the_bonded_atoms_when_clean_eV": -1.55, "largest_move_of_a_slab_atom_Å": 0.66, "wavenumbers_cm-1": "96 135 161 193 238 295 351 383 424 499 655 671 733 878 893 929 1021 1082 1106 1158 1203 1345 1370 1447 1448 2898 2946 3009 3014 3098", "poses_and_their_eV_above_it_on_the_structures_mesh": [["C to 1 Ni (×2); Si to 3 Ni and 3 Si; H to 1 Ni", 0.0], ["C to 1 Ni (×2); Si to 2 Ni and 1 Si", 0.13], ["C to 1 Ni (×2); Si to 2 Ni and 1 Si", 0.16], ["C to 1 Ni (×2); Si to 2 Ni and 1 Si; H to 1 Ni", 0.16], ["C to 1 Ni (×2); Si to 3 Ni and 3 Si; H to 1 Ni", 0.17]], "structure_Å": "C1 0.00 0.00 1.98; H2 -0.97 0.37 2.33; H3 0.24 -1.03 2.27; C4 1.05 0.92 1.79; H5 0.81 1.98 1.95; C6 2.50 0.57 2.04; H7 2.73 0.75 3.10; H8 2.68 -0.51 1.85; Si9 3.75 1.63 1.02; H10 5.26 1.33 1.64; Ni(s) 0.09 0.32 -0.03; Ni(s) 3.74 1.52 -1.38; Si(s) 5.34 3.23 -0.79; Si(s) 4.31 -0.63 -0.70; Si(s) 1.53 1.98 -0.69; Ni(s) 5.77 1.01 0.10; Ni(s) 3.14 3.51 -0.02"}, "run_times": ["a search for a fragment's poses with the learned potential PET-MAD (82 atoms): 886 s on 16 vCPUs (AMD EPYC).", "relaxations with a learned potential, and not DFT (82 atoms): 17 s on one shared H100.", "rev-vdW-DF2 relaxation of a slab, 6 runs (72 to 82 atoms): 23 to 312 s each on 16 vCPUs (AMD EPYC).", "rev-vdW-DF2 single point on a slab, with a search for lower electronic states, 3 runs (72 to 82 atoms): 21 to 323 s each on 16 vCPUs (AMD EPYC).", "r²SCAN+rVV10 single point on a slab, with a search for lower electronic states, 2 runs (72 to 82 atoms): 89 to 173 s each on 16 vCPUs (AMD EPYC).", "optB88-vdW single point on a slab, with a search for lower electronic states, 2 runs (72 to 82 atoms): 32 to 54 s each on 16 vCPUs (AMD EPYC).", "RPBE single point on a slab, with a search for lower electronic states, 2 runs (72 to 82 atoms): 26 to 40 s each on 16 vCPUs (AMD EPYC).", "rev-vdW-DF2 force constants of an adsorbate by finite differences in the DFT code, 2 runs (82 atoms): 409 to 540 s each on 16 vCPUs (AMD EPYC)."]}